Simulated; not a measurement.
{"material": "perovskite SrSnO₃, as a (001) film at +2% biaxial strain", "wanted": "its permittivity, soft modes and gap, as a capacitor's dielectric", "series": ["perovskite SrMO₃, as a (001) film at +2% biaxial strain: M changes", "perovskite ASnO₃, as a (001) film at +2% biaxial strain: A changes", "perovskite SrSnO₃, as a (001) film under biaxial strain: the strain changes", "perovskite SrSnO₃, as a (hkl) film at +2% biaxial strain: the film's plane changes"], "method": "Plane-wave PAW DFT in VASP 6.6.1 (a patched build, r10), at 0 K and without spin, in a neutral periodic cell, Sr₄Sn₄O₁₂. It has a cutoff of 600 eV, mostly the GW potentials, a correction for Pulay stress, and 16 k-points, moved a quarter of a step off Γ. The learned potential PET-MAD searched for distortions from 34 shaken starts, in 2 orientations, and PBEsol relaxed its lowest 2 minima and went on from the lowest. Each functional relaxed the atoms and the lattice itself, and went on downhill wherever a vibration at Γ was unstable, alone or with a strain, whose stiffness was taken from the learned potential. So only distortions with this cell's period were tried. The film is a bulk cell with no surfaces, which can stretch and shear out of its plane. Its strain is counted from the stress-free cell's lattice in the same functional, made cubic at its own volume, and is positive in tension. Force constants are by central differences: along all 57 directions in PBEsol, and along the soft and polar ones (10 in r²SCAN+rVV10 and 10 in the LDA) in the others, with PBEsol's between the rest. Optical permittivities and Born charges are by perturbation theory, which VASP doesn't have for meta-GGAs. So each permittivity that is labelled r²SCAN+rVV10 has that functional's structure and forces, but PBEsol's optical part and Born charges on that structure. For fields of 1 MV/cm, the atoms are relaxed at fixed strain under the field's forces on their zero-field Born charges, with the symmetry that the field leaves. Gaps are on a finer mesh through Γ. A hybrid's is for the r²SCAN+rVV10 structure, as PBEsol's gap there plus the hybrid's change from it on a coarse mesh. The dielectric-dependent hybrid is PBE0 with its share of exact exchange set to 1 over PBEsol's mean optical permittivity there.", "definitions": "Permittivities are relative and at fixed strain, for one domain with classical ions at 0 K, and have no part from moving walls, hopping defects or carriers. a, b and c are the conventional axes of the ideal perovskite structure, as this cell deforms them. Where it shears them, values along a, b and c are along the three perpendicular directions that lie nearest to them. A mean is a third of the trace. A numerical range is for every force constant being 0.1 eV/Å² stiffer or softer, and a permittivity is given as over a value where a direction that carries a dipole is too flat to resolve. The permittivity between two fields is the change in electric displacement over the change in field, each applied to the relaxed cell. An axis's soft mode is the lowest transverse vibration that gives at least a tenth of the ions' permittivity along it, or else the one that gives most. Where several give about a tenth, a slight change in the forces can change which that is. Even with no strain, a film's plane can split equal vibrations, and so their share. A negative frequency is an imaginary one. A polar distortion is one that allows a polarisation which the ions on their ideal sites wouldn't, and may be only a dopant's off-centring. Shifts are from the nearest ideal sites, less the anions' mean shift. Their polarisation has no part from the electrons, and includes that of the atoms that move around a dopant or vacancy, which isn't ferroelectricity. Space groups hold within 0.012 Å, and coordinations are Hoppe's effective ones. A cell's framework is the bonds of the cations on Sn's sites, up to 1.3 times each one's mean length. The cell counts as its phase while it keeps most of the ideal framework's bonds, gains few others, and keeps roughly its shape, so it may be tilted, distorted, or rebuilt around a dopant.", "known_errors": ["Against measurements, where the first method is judged by marks that were set beforehand. In these checks alone, a cell with any polar distortion counts as having a 1/ε of 0, since none of the measured crystals is ferroelectric.", "1/ε of zirconates, hafnates, scandates and like perovskites at room temperature, in r²SCAN+rVV10, PBEsol and the LDA: 22 values are off by a mean 10%, 13% and 11%, or with signs −2.5%, −8% and −2.3% (mark 20%). That passes.", "1/ε between undoped oxides or their axes, in r²SCAN+rVV10, PBEsol and the LDA: 20 changes are off by 23%, 24% and 26% of their mean size (mark 50%); the sign is right in 20, 20 and 20 of 20 (mark 80%). That passes. Scored again afterwards, with each polar cell's own permittivity: 20 changes are off by 24%, 26% and 26% of their mean size; the sign is right in 20, 19 and 20 of 20.", "Anatase's soft mode under strain, with no measurement on strained rutile, in r²SCAN+rVV10, PBEsol and the LDA: 3 changes are off by 113%, 121% and 62% of their mean size (mark 50%); the sign is right in 3, 3 and 3 of 3 (mark 100%). That misses.", "The permittivity in a field has no check against measurements for such oxides.", "Undoped oxides' soft modes at room temperature, in r²SCAN+rVV10, PBEsol and the LDA: 11 values are off by a mean 17%, 27% and 15%, or with signs −14%, −27% and −9% (mark 15%). That misses.", "Lattice constants from rutile to RuO₂, IrO₂ and SnO₂, in r²SCAN+rVV10, PBEsol and the LDA: 6 changes are off by 10%, 17% and 16% of their mean size (mark 20%); the sign is right in 6, 6 and 6 of 6 (mark 100%). That passes.", "Undoped oxides' lattice constants at room temperature, in r²SCAN+rVV10, PBEsol and the LDA: 12 values are off by a mean 0.2%, 0.3% and 1.2%, or with signs −0.2%, −0.3% and −1.2% (mark 0.5%). That passes.", "Undoped oxides' optical permittivity, which for the first method is PBEsol's on its structure, in r²SCAN+rVV10, PBEsol and the LDA: 7 values are off by a mean 15%, 16% and 15%, or with signs 15%, 16% and 15% (mark 10%). That misses.", "Undoped oxides' gaps, mostly optical ones, in HSE06, the dielectric-dependent hybrid, r²SCAN+rVV10, PBEsol and the LDA: 18 values are off by a mean 8%, 6%, 29%, 42% and 40%, or with signs −2.6%, 3.0%, −29%, −42% and −40% (mark 10%); 11 changes are off by 38%, 20%, 38%, 48% and 43% of their mean size (mark 50%); the sign is right in 10, 11, 10, 9 and 10 of 11 (mark 80%). That passes.", "A ferroelectric cell's permittivity is that of one frozen domain. So a dopant or strain that makes it more polar can lower it here, and yet raise it at room temperature, by bringing the Curie point nearer. No such permittivity has a check against measurements.", "A finer k-mesh moved a soft mode's force constant by up to 0.1 eV/Å² in rutile, anatase and SrTiO₃, which is about 3% of a permittivity of 100, and 30% of one of 1,000. Equivalent axes can differ by as much. Four cases were repeated whole on finer meshes, which moved their gaps by under 1%.", "In the first 63 repeats in Quantum ESPRESSO, with other potentials, PBEsol's 1/ε differed by a median 3%. Soft crystals differed more: KTaO₃'s permittivity was about 330 here and 2,500 there, and BaO's 109 and 75.", "The learned potential slightly favours polar forms. Of the first 135 cells that were searched again from another seed, two ended lower, by 1 and 4 meV per formula unit. "], "static_permittivity_normal_to_the_film": {"r²SCAN+rVV10": 15.5, "PBEsol": 17.2, "LDA": 16.0}, "static_permittivity_along_a_b_c": {"r²SCAN+rVV10": [18.4, 18.4, 15.5], "PBEsol": [19.2, 19.2, 17.2], "LDA": [17.7, 17.7, 16.0]}, "mean_static_permittivity": {"r²SCAN+rVV10": 17.5, "PBEsol": 18.5, "LDA": 17.1}, "principal_static_permittivities": {"r²SCAN+rVV10": [15.5, 16.1, 20.8], "PBEsol": [17.2, 17.5, 20.8], "LDA": [16.0, 16.2, 19.2]}, "optical_permittivity_along_a_b_c": {"PBEsol on the r²SCAN+rVV10 structure": [4.59, 4.59, 4.5], "PBEsol": [4.65, 4.65, 4.55], "LDA": [4.51, 4.51, 4.41]}, "normal to the film": {"static_permittivity's_numerical_range": {"r²SCAN+rVV10": [15.3, 15.8], "PBEsol": [16.8, 17.5], "LDA": [15.7, 16.3]}, "permittivity_between_fields_of_±1_MV_per_cm": {"r²SCAN+rVV10": 15.7, "PBEsol": 17.0, "LDA": 15.9}, "polarisation_gained_in_each_field_uC_per_cm2": {"r²SCAN+rVV10": [1.31, 1.31], "PBEsol": [1.42, 1.42], "LDA": [1.32, 1.32]}, "energy_stored_in_each_field_J_per_cm3": {"r²SCAN+rVV10": [0.66, 0.66], "PBEsol": [0.7, 0.7], "LDA": [0.65, 0.65]}}, "soft_mode_along_a_b_c_per_cm": {"r²SCAN+rVV10": [139, 139, 138], "PBEsol": [143, 143, 131], "LDA": [150, 150, 138]}, "its_share_of_the_ions'_permittivity": {"r²SCAN+rVV10": [0.22, 0.22, 0.39], "PBEsol": [0.16, 0.16, 0.39], "LDA": [0.14, 0.14, 0.39]}, "the_cell's_lowest_and_highest_optical_vibration_per_cm": {"PBEsol": [86, 688]}, "gap_eV": {"r²SCAN+rVV10": 2.41, "PBEsol": 1.8, "LDA": 2.04, "HSE06": 3.35, "dielectric-dependent hybrid": 3.8}, "dielectric-dependent_hybrid's_share_of_exact_exchange": 0.219, "space_group": {"r²SCAN+rVV10": "Pnma", "PBEsol": "Pnma", "LDA": "Pnma"}, "a_b_c_A": {"r²SCAN+rVV10": [4.118, 4.118, 3.978], "PBEsol": [4.125, 4.125, 3.984], "LDA": [4.086, 4.086, 3.944]}, "angles_deg": {"r²SCAN+rVV10": [90.0, 90.0, 90.0], "PBEsol": [90.0, 90.0, 90.0], "LDA": [90.0, 90.0, 90.0]}, "volume_per_formula_unit_A3": {"r²SCAN+rVV10": 67.47, "PBEsol": 67.79, "LDA": 65.85}, "mean_polar_shift_of_Sn_along_a_b_c_A": {"r²SCAN+rVV10": [0.0, 0.0, 0.0], "PBEsol": [0.0, 0.0, 0.0], "LDA": [0.0, 0.0, 0.0]}, "mean_angle_at_the_anions_that_join_octahedra_deg": {"r²SCAN+rVV10": 158.1, "PBEsol": 155.9, "LDA": 155.7}, "as_a_film": {"normal_along_a_b_c": [0.0, 0.0, 1.0], "mean_stress_in_the_plane_GPa": {"r²SCAN+rVV10": 5.7, "PBEsol": 5.2, "LDA": 5.6}, "energy_over_the_stress-free_cell_meV_per_formula_unit": {"r²SCAN+rVV10": 46.0, "PBEsol": 42.2, "LDA": 44.1}}, "what_explains_them_in_r²SCAN+rVV10": {"by_element": {"Sr": {"mean_bond_A": 2.693, "shortest_bond_A": 2.525, "coordination": 8.3, "largest_shift_A": 0.15, "mean_PBEsol_born_charge_along_a_b_c_e": [2.55, 2.55, 2.47]}, "Sn": {"mean_bond_A": 2.072, "shortest_bond_A": 2.037, "coordination": 6.0, "largest_shift_A": 0.0, "mean_PBEsol_born_charge_along_a_b_c_e": [4.34, 4.34, 4.23]}, "O": {"largest_shift_A": 0.44, "mean_PBEsol_born_charge_along_a_b_c_e": [-2.3, -2.3, -2.23]}}, "framework's_bonds": {"ideal": 24, "lost": 0, "new": 0}, "valence_edge": {"over_the_mean_potential_at_the_oxygen_cores_eV": 121.79, "elements'_shares": {"O": 0.95}}, "conduction_edge": {"over_the_mean_potential_at_the_oxygen_cores_eV": 124.2, "elements'_shares": {"O": 0.5, "Sn": 0.45}}}, "changes": {"from": "perovskite SrSnO₃, as a (001) film at 0% biaxial strain", "1000 over the static permittivity normal to the film": {"r²SCAN+rVV10": 1.5, "PBEsol": -1.7, "LDA": -1.3, "methods_agree_on_the_sign": "no"}, "1000 over the mean static permittivity": {"r²SCAN+rVV10": -5.0, "PBEsol": -4.1, "LDA": -3.8, "methods_agree_on_the_sign": "yes"}, "the permittivity between fields of ±1 MV/cm normal to the film": {"r²SCAN+rVV10": -0.1, "PBEsol": 0.4, "LDA": 0.3, "methods_agree_on_the_sign": "too close to tell"}, "the gap, in eV": {"r²SCAN+rVV10": -0.26, "PBEsol": -0.2, "LDA": -0.22, "HSE06": -0.28, "dielectric-dependent hybrid": -0.34, "methods_agree_on_the_sign": "yes"}}, "r²SCAN+rVV10_structure": {"cell_A": [[4.118, 4.118, 0.0], [4.118, -4.118, 0.0], [0.0, 0.0, -7.957]], "fractional_positions": {"Sr": "0.9945 0.9744 0.5000; 0.0055 0.0256 0.0000; 0.5055 0.4744 0.5000; 0.4945 0.5256 0.0000", "Sn": "0.0000 0.5000 0.7500; 0.0000 0.5000 0.2500; 0.5000 0.0000 0.7500; 0.5000 0.0000 0.2500", "O": "0.0738 0.5157 0.5000; 0.9262 0.4843 0.0000; 0.2764 0.2759 0.7877; 0.4262 0.0157 0.5000; 0.2764 0.2759 0.2123; 0.5738 0.9843 0.0000; 0.2236 0.7759 0.7877; 0.2236 0.7759 0.2123; 0.7764 0.2241 0.7123; 0.7236 0.7241 0.7123; 0.7764 0.2241 0.2877; 0.7236 0.7241 0.2877"}}, "run_times": ["a search with the learned potential PET-MAD, 2 runs (20 atoms): 63 to 79 s each on 16 vCPUs (AMD EPYC, Intel Xeon).", "PBEsol relaxation in VASP, 5 runs (20 atoms): 145 to 254 s each on 16 vCPUs (AMD EPYC, Intel Xeon).", "PBEsol forces on displaced atoms in VASP, 4 runs (20 atoms): 685 to 1,072 s each on 16 vCPUs (AMD EPYC).", "r²SCAN+rVV10 relaxation in VASP, 2 runs (20 atoms): 648 to 1,056 s each on 16 vCPUs (AMD EPYC).", "PBEsol permittivity and Born charges by perturbation theory in VASP, 3 runs (20 atoms): 1,915 to 2,349 s each on 16 vCPUs (AMD EPYC).", "r²SCAN+rVV10 forces on displaced atoms in VASP, 5 runs (20 atoms): 715 to 982 s each on 16 vCPUs (AMD EPYC, Intel Xeon).", "r²SCAN+rVV10 relaxation under constant forces in VASP (20 atoms): 643 s on 16 vCPUs (AMD EPYC).", "r²SCAN+rVV10 levels on a fine mesh in VASP (20 atoms): 403 s on 16 vCPUs (AMD EPYC).", "PBEsol relaxation under constant forces in VASP (20 atoms): 206 s on 16 vCPUs (AMD EPYC).", "PBEsol levels on a fine mesh in VASP, 3 runs (20 atoms): 171 to 277 s each on 16 vCPUs (AMD EPYC).", "LDA relaxation in VASP, 2 runs (20 atoms): 191 to 261 s each on 16 vCPUs (AMD EPYC).", "LDA forces on displaced atoms in VASP, 3 runs (20 atoms): 197 to 669 s each on 16 vCPUs (AMD EPYC, Intel Xeon).", "LDA permittivity and Born charges by perturbation theory in VASP (20 atoms): 1,870 s on 16 vCPUs (AMD EPYC).", "LDA relaxation under constant forces in VASP (20 atoms): 128 s on 16 vCPUs (AMD EPYC).", "LDA levels on a fine mesh in VASP (20 atoms): 218 s on 16 vCPUs (AMD EPYC).", "HSE06 single point in VASP, 2 runs (20 atoms): 765 to 806 s each on 32 vCPUs (AMD EPYC, Intel Xeon).", "dielectric-dependent hybrid single point in VASP (20 atoms): 596 s on 32 vCPUs (AMD EPYC)."]}